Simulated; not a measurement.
{"formula": "CsTm2Cu3Se5", "space_group": "Cmcm", "property": "orbital make-up of the electronic states", "method": {"name": "r²SCAN, with Löwdin's projections of the states", "program": "our DFT code", "known_error": "In our tests on 61 crystals, our DFT code and VASP agreed within 0.05 eV on a centre and 1 point on a share nine times in ten, but another choice of orbitals often changes a share by 10 to 60% of itself, and typically moves a centre by 0.1 eV, or by 0.3 for an early metal's d and 0.7 for a metal's p."}, "notes": ["Our DFT code projects the states on free atoms' orbitals, made orthogonal by Löwdin's method, and our own script averages over energy, so counts and shares are approximate.", "A shell's centre is the mean energy of the middle 80% of its filled states, over all its element's atoms, and its marks are the means around their 10% and 90% points. Its count includes its share of the bonds, so a formally empty shell has one too.", "Energies are from the valence-band top, and states are counted down to −12 eV, or −17 for Cs 5p, Tm 5d and Se 4p. A shell may have gaps between its marks, so its centre is a mean and needn't be a level. Weight in a distant band can pull a mark far out, and the centre too.", "The shares of the highest filled and the lowest empty state are means over any states that are degenerate with them. Those within 0.3 eV can differ, since a flatter band nearby can outweigh that state.", "The rest of the states lies in shells that aren't named, such as most elements' outer s, or in no orbital, as between the atoms. Most metals' empty p shells aren't projected on, so their neighbours' counts and shares take in part of that weight.", "The empty d shell of Cs isn't projected on, so the other atoms' shares take in part of that weight.", "The d shell of Tm is wide enough to take in part of the neighbours' states, so its weight in the filled states can be too high.", "These states are calculated without spin–orbit coupling, which would split Cs 5p and Se 4p.", "The remaining notes are on the crystal's structure and ground state.", "Tm is calculated as trivalent, with its 4f electrons held in the core, so their moment and levels are left out. Its PAW file is pslibrary's, regenerated with an added f projector that was set by agreement with VASP.", "Tm's empty 4f level may really lie below the conduction band, and narrow the gap.", "r²SCAN puts Cu's and Ag's filled d levels too high, so such a compound's gap is typically 0.6 to 1.1 eV too narrow, and can close."], "values": {"filled_shells": {"Cs 5p": {"electrons_per_atom": 6.0, "centre_eV": -8.67, "lower_mark_eV": -9.0, "upper_mark_eV": -7.9}, "Tm 5d": {"electrons_per_atom": 2.0, "centre_eV": null, "lower_mark_eV": null, "upper_mark_eV": -1.2}, "Cu 3d": {"electrons_per_atom": 9.8, "centre_eV": -1.94, "lower_mark_eV": -3.5, "upper_mark_eV": -0.9}, "Se 4p": {"electrons_per_atom": 4.8, "centre_eV": -3.22, "lower_mark_eV": -5.0, "upper_mark_eV": -0.9}}, "shares_within_0.3_eV_of_the_valence_band_top_percent": {"Se 4p": 52, "Cu 3d": 42, "Tm 5d": 2, "the rest": 3}, "shares_within_0.3_eV_of_the_conduction_band_bottom_percent": {"Tm 5d": 63, "Se 4p": 10, "Cu 3d": 6, "the rest": 22}, "shares_of_the_highest_filled_state_percent": {"Se 4p": 60, "Cu 3d": 38, "Tm 5d": 1, "the rest": 1}, "shares_of_the_lowest_empty_state_percent": {"Tm 5d": 59, "Se 4p": 9, "Cu 3d": 7, "the rest": 25}}, "structure": {"cell": {"a": 4.079, "b": 14.572, "c": 17.192}, "sites": [["Cs", "4c", 0, 0.0609, 0.25], ["Tm", "8f", 0, 0.1933, 0.5921], ["Cu", "4c", 0, 0.3446, 0.25], ["Cu", "8f", 0, 0.4186, 0.5322], ["Se", "4c", 0, 0.7626, 0.25], ["Se", "8f", 0, 0.169, 0.0688], ["Se", "8f", 0, 0.4366, 0.1122]], "relaxed_in": "r²SCAN", "starting_structure": "a measured one from the Crystallography Open Database"}, "ground_state": {"method": "r²SCAN", "program": "our DFT code", "energy_above_hull_meV_per_atom": 8, "magnetic_order_without_4f_moments": "none"}, "notes_on_the_results": {"notes": ["Part of Tm 5d lies far down, among the s bands, which pull its lower mark down to −12.3 eV, and can pull its centre too, which comes out at −4.04 eV, so neither is given as a value.", "The highest energy at which Cs 5p holds most of the states is −8.26 eV, and the next band begins 2.35 eV above that."]}, "run_times": {"this_property": ["Our DFT code, r²SCAN single point with density of states (22 atoms, 147 k-points, 784-point k-mesh for the density of states): 2.0 min on 16 vCPUs (AMD EPYC)."]}}